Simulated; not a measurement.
{"fragment": "Ti(CH3CH(CH3)O)N", "formula": "TiC3H7NO", "face": "TiN(100)", "about": "Part of a network of reactions for the thermal atomic layer deposition of TiN on itself. The slab was cut from the crystal at rev-vdW-DF2's lattice (a = 4.230 Å), and is 6.4 Å thick, with its lowest 50% of atoms held and N and Ti outermost. In rev-vdW-DF2 it had the lowest surface energy of 6 endings with the film's own formula, of 6 low-index faces that aren't polar, each in its smallest cell. In rev-vdW-DF2's tests of this slab with Cl, CO and an adatom, a finer k-mesh than the energies' moved an energy of adsorption by up to 0.03 eV (1.4%), a wider cell (where the site was the same) by 0.010 eV (0.5%), and more held layers by 0.12 eV (6.2%), where the percentages are of those energies' mean size. Its low work function can bring the program's warning of density in the vacuum, but 7.5 Å more vacuum moved the energies of NH₃, NH₂ and Br by under 0.001 eV (0.1% of their binding). Vibrations are taken on a rigid slab, so by the reduced mass the stretch of a bond to one of its N, other than H's, can be a quarter or more too low.", "method": "Plane-wave PAW DFT. rev-vdW-DF2 made the structures and vibrations, from starts that learned potentials proposed, and r²SCAN+rVV10, optB88-vdW and RPBE are single points on those structures. optB88-vdW is close kin to rev-vdW-DF2, so their agreement shows little, and RPBE has no dispersion, so it binds large fragments too weakly. A star marks what is adsorbed. Each fragment is alone in its cell on a clean face, where a film that grows is crowded and rough. Energies are electronic, with no zero-point energy unless they say so. The slab is Ti48N48, with its lowest 48 atoms held, in a cell of 1.07 nm² by 25 Å, with a dipole correction. Its k-mesh is 2×2 shifted for structures and 3×3 for energies, which are extrapolated from a Gaussian smearing of 0.2 eV. Each energy had a search for lower electronic states. rev-vdW-DF2's also tested for a magnet, and the other methods have spin only where it found one. Free molecules and solids were relaxed in rev-vdW-DF2 too, in cells and meshes of their own, and each method has one cutoff for them and the slab. Atoms count as bonded within 1.22 times the sum of their covalent radii plus 0.1 Å, and hollows of different stacking aren't told apart. Wavenumbers are with the slab held still, so by the reduced mass the stretch of a bond to one of its atoms is too low, by up to about half where that atom is much the lighter.", "search": "The learned potential PET-MAD relaxed 112 starts, which were made by docking it at random sites. It then tried 96 changes to the lowest. Another learned potential relaxed 144 more starts. DFT relaxed 5 of the proposed structures.", "known_errors": ["Against 9 binding energies of H, O and small molecules on Ru, Rh and Ir, derived from measurements, the mean absolute error was 0.33 eV (29% of the mean size) in rev-vdW-DF2, 0.49 (43%) in r²SCAN+rVV10, 0.33 (29%) in optB88-vdW and 0.29 (25%) in RPBE. In rev-vdW-DF2, all of them were too strong. RPBE's error is mostly that of NH₃ and two alkanes, which it binds too weakly or not at all. In rev-vdW-DF2, 7 differences between them of over 0.2 eV (0.61 on average) were 25% off, and 100% had the right sign. So rev-vdW-DF2 missed our pass mark (0.2 eV and 25%, with differences under 50% off and 85% right in sign). Trends between faces are barely tested. No measured case had a halogen, a precursor or a large ligand, or was on Mo or a compound.", "In all 26 whole reactions that were checked against tabulated enthalpies (of metal halides, carbonyls and RuO₄), all four methods put the way from the gaseous precursor to the film too far uphill, by a mean 1.6 to 1.9 eV a molecule (47% to 57% of the mean size). Their spread doesn't show this error, and how it's shared among the steps is unknown.", "A random 75 early fragments were searched again, about three times as hard and from another seed. In rev-vdW-DF2 that found a state over 0.1 eV lower (3% of a mean formation energy) in 6 of them, by at most 0.8 eV. The larger ones among them had had about 50 to 65 starts on PET-MAD, where later ones have 112."], "formation_energy_eV": {"reaction": "Ti(solid) + 3 CH4(g) + H2O(g) + NH3(g) → Ti(CH3CH(CH3)O)N* + 5 H2(g)", "rev-vdW-DF2": 0.72, "r²SCAN+rVV10": 0.68, "optB88-vdW": 0.31, "RPBE": 2.36, "range": "2.05 eV, 201% of their mean size (0.41 eV without RPBE)", "signs": "agree"}, "in_rev-vdW-DF2": {"bonded": "Ti to 1 N and 4 Ti; O to 1 Ti; N to 1 Ti", "bonds_to_the_slab_Å": {"Ti1–N(s)": [1.91], "Ti1–Ti(s)": [2.75, 2.85, 2.91, 3.14], "O12–Ti(s)": [2.2], "N13–Ti(s)": [1.82]}, "own_bonds_Å": {"C2–C6": 1.52, "C6–C8": 1.52, "Ti1–O12": 1.98, "C6–O12": 1.42, "Ti1–N13": 1.81}, "bader_charge_e": -0.54, "bader_charges_e": {"Ti1": 1.44, "C2": 0.03, "C6": 0.54, "C8": 0.02, "O12": -1.21, "N13": -1.28}, "work_function_eV": {"clean": 3.17, "with_it": 3.45}, "d_band_centre_of_the_bonded_atoms_when_clean_eV": 0.79, "moment_of_the_cell_μB": 0.33, "largest_move_of_a_slab_atom_Å": 0.46, "wavenumbers_cm-1": "43 75 83 101 137 161 192 200 228 267 305 345 410 472 525 603 727 828 889 910 954 1102 1116 1148 1280 1296 1339 1356 1424 1427 1439 1449 2776 2930 2938 2995 3004 3008 3013", "structure_Å": "Ti1 0.00 0.00 1.90; C2 0.85 -3.80 3.50; H3 1.46 -4.18 2.66; H4 1.48 -3.15 4.12; H5 0.54 -4.67 4.10; C6 -0.35 -3.04 2.97; H7 -0.97 -3.72 2.35; C8 -1.24 -2.51 4.09; H9 -2.10 -1.96 3.67; H10 -1.62 -3.33 4.72; H11 -0.67 -1.82 4.74; O12 0.07 -1.96 2.15; N13 -0.58 1.71 2.07; Ti(s) -0.64 2.15 0.31; Ti(s) 1.98 0.47 -0.10; Ti(s) -2.37 -0.41 -0.13; Ti(s) 0.23 -2.17 -0.04; N(s) -0.19 0.01 -0.01"}, "run_times": ["a search for a fragment's poses with the learned potential PET-MAD (109 atoms): 683 s on 16 vCPUs (AMD EPYC).", "relaxations with a learned potential, and not DFT (109 atoms): 31 s on one shared H100.", "rev-vdW-DF2 relaxation of a slab, 6 runs (96 to 109 atoms): 72 to 2,085 s each on 16 vCPUs (AMD EPYC, Intel Xeon).", "rev-vdW-DF2 single point on a slab, with a search for lower electronic states, 2 runs (96 atoms): 53 to 339 s each on 16 vCPUs (AMD EPYC, Intel Xeon).", "r²SCAN+rVV10 single point on a slab, with a search for lower electronic states (96 atoms): 141 s on 16 vCPUs (AMD EPYC).", "optB88-vdW single point on a slab, with a search for lower electronic states (96 atoms): 53 s on 16 vCPUs (AMD EPYC).", "RPBE single point on a slab, with a search for lower electronic states (96 atoms): 125 s on 16 vCPUs (Intel Xeon).", "rev-vdW-DF2 single point on a slab, with a search for lower electronic states (109 atoms): 692 s on 32 vCPUs (Intel Xeon).", "rev-vdW-DF2 force constants of an adsorbate by finite differences in the DFT code, 3 runs (109 atoms): 823 to 2,364 s each on 16 vCPUs (AMD EPYC, Intel Xeon).", "r²SCAN+rVV10 single point on a slab, with a search for lower electronic states (109 atoms): 977 s on 32 vCPUs (Intel Xeon).", "optB88-vdW single point on a slab, with a search for lower electronic states (109 atoms): 324 s on 32 vCPUs (AMD EPYC).", "RPBE single point on a slab, with a search for lower electronic states (109 atoms): 405 s on 32 vCPUs (Intel Xeon)."]}